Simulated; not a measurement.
{"formula": "Sc2HfZr3N6", "space_group": "C2/m", "property": "electric field gradients and quadrupole couplings", "method": {"name": "r²SCAN", "program": "dft", "known_error": "In our tests on 74 crystals, 83 quadrupole couplings of various elements lay typically 10% from the measured ones, and within 25% four times in five, though small ones can be far off."}, "notes": ["The gradients are for atoms at rest. Vzz is the tensor's principal value of largest size. A coupling is the size of eQVzz/h, for the isotope's tabulated quadrupole moment Q (Stone, IAEA, INDC(NDS)-0833, 2021). A site's number counts its element's sites in the structure's order.", "Spin–orbit coupling is left out, which can move the gradients at and beside Hf. In our tests it moved some heavy elements' by next to nothing, and Bi's in Bi₂Se₃ by over half."], "caution": "Some of these results are doubtful; see the notes after them.", "values": {"sites": {"Sc": {"Vzz_1e21_V_per_m2": 0.25, "asymmetry": 0.65, "Vzz_axis": "at 51° to its shortest bond (to N)", "isotope": "45Sc", "quadrupole_coupling_size_MHz": 1.31, "highest_NQR_line_MHz": 0.269}, "Hf": {"Vzz_1e21_V_per_m2": 1.86, "asymmetry": 0.63, "isotope": "177Hf", "quadrupole_coupling_size_MHz": 152, "highest_NQR_line_MHz": 31.1}, "Zr1": {"Vzz_1e21_V_per_m2": 1.41, "asymmetry": 0.63, "isotope": "91Zr", "quadrupole_coupling_size_MHz": 6.01, "highest_NQR_line_MHz": 1.69}, "Zr2": {"Vzz_1e21_V_per_m2": -1.11, "asymmetry": 0.53, "isotope": "91Zr", "quadrupole_coupling_size_MHz": 4.71, "highest_NQR_line_MHz": 1.35}, "N1": {"Vzz_1e21_V_per_m2": 0.04}, "N2": {"Vzz_1e21_V_per_m2": -0.04}}}, "structure": {"cell": {"a": 5.557, "b": 9.627, "c": 5.578, "beta": 109.36}, "sites": [["Sc", "4g", 0, 0.3331, 0], ["Hf", "2a", 0, 0, 0], ["Zr", "2d", 0, 0.5, 0.5], ["Zr", "4h", 0, 0.1691, 0.5], ["N", "4i", 0.2487, 0, 0.7532], ["N", "8j", 0.2468, 0.1657, 0.2441]], "relaxed_in": "r²SCAN", "starting_structure": "a calculated one from the Alexandria database"}, "ground_state": {"method": "r²SCAN", "program": "dft", "energy_above_hull_meV_per_atom": 10, "magnetic_order": "none"}, "notes_on_the_results": {"notes": ["At Hf, Zr1, Zr2, N1 and N2, a coarser mesh of k-points may change the gradient by up to a quarter, or by 0.04 × 10²¹ V/m² where it is small.", "At N1 the asymmetry comes out as 0.76, and 14N's coupling and highest NQR line as 0.02 and 0.018 MHz. Only Vzz is given as a value, and it shows only that the gradient is near zero, since in a metal so small a one may be mostly the k-mesh's noise.", "At N2 the asymmetry comes out as 0.66, and 14N's coupling and highest NQR line as 0.019 and 0.017 MHz. Only Vzz is given as a value, and it shows only that the gradient is near zero, since in a metal so small a one may be mostly the k-mesh's noise."]}, "run_times": {"this_property": ["r²SCAN single point with electric field gradients, 2 runs (12 atoms): 12 s (600 k-points) and 20 s (1,440 k-points) on 16 vCPUs (AMD EPYC)."]}}